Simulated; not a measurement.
{"formula": "RbFeMo2O8", "space_group": "P-3m1", "property": "the phonon spectrum, its stability, and the vibrational entropy and zero-point energy", "method": {"name": "harmonic phonons, starting from the crystal as relaxed in r²SCAN+U (U = 2.5 eV on Fe and 2.7 eV on Mo)", "program": "dft", "settings": {"functional": "r2SCAN+U"}, "run_in": "r²SCAN+U", "as_run": ["The LO–TO splitting is from Born charges and ε∞ found by perturbation theory with PBEsol+U, on the crystal as relaxed in that, with a U of 3.5 eV on Fe and 4.38 eV on Mo."], "by_quantity": ["highest phonon at Γ without LO–TO splitting: r²SCAN+U, harmonic"], "in_general": "Force constants come from frozen waves, after relaxing the crystal again if the functional is another, and the LO–TO splitting from Born charges. Anharmonicity is left out, so a structure that heat keeps stable can have imaginary modes. Soft modes depend strongly on the cell, and therefore on the functional. Nine in ten simple crystals' entropies lie within 6% of measured ones (76 tests; CRC Handbook; Robie and Hemingway, 1995). The DFT code gives the forces and Born charges. Our own scripts find the force constants and frequencies at the calculated wavevectors. phonopy interpolates between them, and the scripts sum over its modes."}, "caution": "Some of these results are doubtful; see the notes after them.", "values": {"has_no_imaginary_phonon_by_r²SCAN+U": false, "lowest_optical_phonon_at_Γ_(negative_if_imaginary)_by_r²SCAN+U_in_cm⁻¹": -29, "highest_phonon_at_Γ_without_the_LO_shift_by_r²SCAN+U_in_cm⁻¹": 984, "lowest_phonon_among_the_waves_that_double_the_cell_(negative_if_imaginary)_by_r²SCAN+U_in_cm⁻¹": -28, "most_imaginary_phonon_(negative_or_0_if_there_is_none)_by_r²SCAN+U_in_cm⁻¹": -29, "top_of_the_phonon_spectrum_by_r²SCAN+U_in_cm⁻¹": 990, "mean_phonon_frequency_by_r²SCAN+U_in_cm⁻¹": null, "ratio_of_the_lowest_phonon_gap's_upper_edge_to_its_lower_(1_if_there_is_no_gap)_by_r²SCAN+U": null, "zero-point_energy_by_r²SCAN+U_in_meV_per_atom": null, "vibrational_entropy_at_298_K_by_r²SCAN+U_in_J/(K·mol_of_atoms)": null, "harmonic_heat_capacity_at_298_K_by_r²SCAN+U_in_J/(K·mol_of_atoms)": null}, "structure": {"cell": {"a": 5.708, "c": 7.472}, "sites": [["Rb", "1a", 0, 0, 0], ["Fe", "1b", 0, 0, 0.5], ["Mo", "2d", "1/3", "2/3", 0.2673], ["O", "2d", "1/3", "2/3", 0.0368], ["O", "6i", 0.1623, 0.8377, 0.3413]], "relaxed_in": "r²SCAN+U (U = 2.5 eV on Fe and 2.7 eV on Mo)", "starting_structure": "a calculated one from the Materials Project"}, "notes_on_the_results": {"notes": ["Harmonic phonons with r²SCAN+U, by frozen waves at 6 distinct wavevectors, interpolated by phonopy from a superlattice that is at least 11 Å across. With its moments it has less symmetry than is printed, which can split modes. The LO–TO splitting is from Born charges and ε∞ found by perturbation theory with PBEsol+U, on the crystal as relaxed in that, with a U of 3.5 eV on Fe and 4.38 eV on Mo.", "Stability: there are imaginary modes at 4 of the 6 wavevectors that were calculated. The lowest mode is 29i cm⁻¹ at Γ. It has 100% of its kinetic energy on O, and moves the atoms mostly perpendicular to c. O moves furthest. So the crystal would distort at 0 K, unless zero-point motion prevents it. Heat can make such a structure stable, which harmonic phonons can't show.", "At Γ the optical modes are at 29i, 57, 57, 63 (×2), 110, 129, 144, 144, 149, 149, 156, 233, 233, 263, 297, 297, 337, 339, 347, 347, 362, 364, 366, 367, 774, 774, 800, 801, 883, 953, 972 and 984 cm⁻¹. That is without the field of a longitudinal wave, which raises no mode above the highest. The whole spectrum's top is 990 cm⁻¹.", "On the zone's boundary, where a wave doubles the cell, the lowest mode at each point is 28i cm⁻¹ at A, 19i cm⁻¹ at L and 35 cm⁻¹ at M.", "The following don't count as values, since they need every mode to be real. With every imaginary mode, which is 0.4% of all, taken as a real one of the same size, the sums over the zone give a mean frequency of 357 cm⁻¹, a zero-point energy of 66.4 meV per atom, and at 298 K an entropy of 25.1 and a heat capacity of 19.0 J/(K·mol of atoms). The lowest gap in the spectrum runs from 217 to 231 cm⁻¹.", "Dispersion: every mode's frequency in cm⁻¹ along three lines from Γ, in the reciprocal axes of the conventional cell, up to the wave that doubles the primitive cell. A point with * is interpolated. At ζ = 0 the modes have the field of a long wave along that line. The moments make some equivalent directions unlike. Each line is only one of those, and its indices don't say how it lies beside the spins' layers.", "Along (ζ, 0, 0), ζ = 0: 29i, 0 (×3), 57, 57, 63, 65, 110, 129, 144, 146, 149, 149, 156, 233, 263, 280, 297, 329, 337, 339, 347, 347, 362, 364, 367, 369, 774, 774, 801, 883, 943, 953, 972, 984; ζ = 1/4*: 30, 33, 41, 59, 67, 85, 97, 99, 112, 126, 138, 153, 162, 169, 172, 237, 258, 277, 283, 303, 320, 339, 343, 343, 351, 357, 370, 384, 775, 798, 801, 885, 923, 961, 968, 987; ζ = 1/2: 35, 42, 44, 55, 72, 100, 115, 117, 118, 141, 152, 166, 176, 197, 214, 238, 242, 261, 268, 277, 293, 324, 338, 344, 353, 359, 371, 388, 777, 801, 823, 885, 908, 960, 967, 990.", "Along (ζ, ζ, 0), ζ = 0: as above; ζ = 1/3*: 25, 55 (×2), 94, 106 (×2), 117, 117, 127, 136 (×2), 154, 192, 198, 199, 245, 252, 252, 271, 294, 294, 301, 338, 339, 343, 364, 365, 391, 795, 795, 825, 895 (×2), 963 (×2), 987; ζ = 1/2: 35, 42, 44, 55, 72, 100, 115, 117, 118, 141, 152, 166, 176, 197, 214, 238, 242, 261, 268, 277, 293, 324, 338, 344, 353, 359, 371, 388, 777, 801, 823, 885, 908, 960, 967, 990.", "Along (0, 0, ζ), ζ = 0: 29i, 0 (×3), 57, 57, 63 (×2), 120, 129, 144, 144, 149, 149, 156, 233, 233, 267, 297, 297, 337, 339, 347, 347, 364, 366, 367, 399, 774, 774, 800, 801, 953, 960, 972, 984; ζ = 1/4*: 28i, 21, 21, 31, 36, 36, 75, 75, 113, 129, 131, 131, 160, 160, 160, 236, 236, 265, 296, 297, 335, 337, 342, 342, 363, 371 (×2), 401, 774, 774, 801, 801, 952, 964, 972, 984; ζ = 1/2: 28i, 11i, 10i, 40 (×2), 47, 77 (×2), 104, 125, 125, 129, 162, 164, 165, 239, 239, 263, 296, 296, 332, 333, 340, 341, 363, 374 (×2), 404, 773, 774, 801, 801, 953, 969, 971, 983."], "on_the_method": {"caveats": ["Stability: there are imaginary modes at 4 of the 6 wavevectors that were calculated.", "The following don't count as values, since they need every mode to be real. With every imaginary mode, which is 0.4% of all, taken as a real one of the same size, the sums over the zone give a mean frequency of 357 cm⁻¹, a zero-point energy of 66.4 meV per atom, and at 298 K an entropy of 25.1 and a heat capacity of 19.0 J/(K·mol of atoms)."]}}, "run_times": {"this_calculation": ["r²SCAN+U single point, 101 runs (spin-polarised): from 21 s (24 atoms, 64 k-points) to 87 s (48 atoms, 32 k-points) on 16 vCPUs, summing to 69 min.", "PBEsol+U single point (24 atoms, 24 k-points, spin-polarised): 18 s on 4 vCPUs (AMD EPYC).", "PBEsol+U single point (24 atoms, 108 k-points, spin-polarised): 10 s on 16 vCPUs (AMD EPYC).", "PBEsol+U relaxation (24 atoms, 24 k-points, spin-polarised, 5 steps): 8 s on 16 vCPUs (AMD EPYC).", "PBEsol+U single point with band energies, 2 runs (24 atoms, 108 k-points, spin-polarised): 22 s (bands at 75 k-points) and 27 s (bands at 41 k-points) on 16 vCPUs (AMD EPYC).", "PBEsol+U DFPT permittivity and Born charges with their ground state (24 atoms, 45 k-points, 96-point k-mesh for the field's response in a reduced basis, spin-polarised): 4.1 min on 16 vCPUs (AMD EPYC).", "phonopy, phonon spectrum and thermal properties from given force constants (12 atoms): 8 s on 4 vCPUs (Intel Xeon).", "phonopy, phonon dispersion from given force constants (12 atoms): 3 s on 4 vCPUs (Intel Xeon).", "Together these used 20 vCPU-hours."]}}